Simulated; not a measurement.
{"material": "amorphous SiO₂/largely crystalline HfO₂ with an oxide layer of 75% Li and 25% Ga", "family": "dipole layers between amorphous silica and largely crystalline hafnia", "design": {"dopant": "Li", "codopant": "Ga", "share": 25}, "added_cations_1e14_per_cm2": {"Ga": 1.81, "Li": 5.44}, "method": "Learned potentials made this structure. NEP89 quenched the two films, and PET-MAD relaxed them, and then, with every mass set to 25 u, melted the middle of the stack at 5000 K, held it at 3200 K for 4.5 ps, cooled it to 1400 K in 9 ps and then to 100 K, and relaxed it. r²SCAN at 500 eV (PAW, Γ point, dipole correction) then relaxed it for up to 12 steps, towards 0.12 eV/Å. Atoms tagged 0 stayed where the potentials put them, and those tagged 2 moved as one body. The undoped stacks' and crystalline oxides' values were calculated beforehand in the DFT code, with the same PAW files. A threshold shift is the vacuum step of a blank, which is the same stack with a layer of HfO₂, less this stack's.", "check_against_measurements": "This method missed its check: for six elements, differences between mean shifts were 0.32 V off, where 0.25 was allowed and predicting no change gives 0.44. That supports a large change's direction, and not its size. The other quantities are unchecked. No measured shift was compared for Ga. No measured shift was compared for Li.", "limits": "There is no silicon channel, gate metal or fixed charge, and the layer was put at the interface by hand. The potentials have no explicit long-range electrostatics. PET-MAD's energies favour large dipoles more than r²SCAN's do, so it probably exaggerates differences between layers. The slab's free faces can set its gap. The melt's height is fixed by an assumed volume for each oxide, which the added thickness mostly repeats.", "note": "This is one small glass. Its step scatters from glass to glass by 0.6 to 1.2 V, depending on the layer, so only the mean of many is a prediction. A state's shares are as the DFT code divides it among the atoms, and another division would give other shares.", "zero_of_the_shifts": "The blank only adds HfO₂ to HfO₂, which should shift nothing, yet its vacuum step lies 0.26 ± 0.05 V from that of the stack with no layer, for an unknown cause. So the zero of these shifts is unsure by about that much, and those from the blank were mostly more negative than the measured ones.", "threshold_shift_of_all_cells_V": {"mean": -0.715, "standard_error": 0.075, "cells": 126, "mean_from_the_stack_with_no_layer": -0.449}, "r2SCAN": {"vacuum_step_hafnia_less_silica_eV": -0.149, "slab_gap_eV": 3.861, "highest_filled_state_shares": {"O": 0.95, "Si": 0.0, "Hf": 0.04, "Li": 0.0, "Ga": 0.0}, "lowest_empty_state_shares": {"O": 0.62, "Si": 0.1, "Hf": 0.15, "Li": 0.07, "Ga": 0.06}, "threshold_shift_V": -1.495, "largest_force_left_eV_per_angstrom": 0.13, "dopants": {"Ga": {"effective_coordination_number": 3.95, "oxygen_bond_angstrom": 1.852, "share_of_its_oxygens_on_Si": 0.5, "share_of_its_oxygens_on_Hf": 0.5}, "Li": {"effective_coordination_number": 2.77, "oxygen_bond_angstrom": 1.99, "share_of_its_oxygens_on_Si": 0.41, "share_of_its_oxygens_on_Hf": 0.71}}, "Si_O_Si_bridges": 43, "oxygens_on_one_Si": 11, "O_O_bonds": 0}, "structure_from_the_learned_potentials": {"cell_angstrom": [10.5, 10.5, 28.0], "elements": "O Si Si O O Si Si O O Si O O Si O O O O O Si O O O O O O O O O Si O O Si O O O Si Si O O O Si O O O Si O O Si O O Si Si Si O Si O O O O Si O O Si Si Si O Si Si O O O O O O Hf O Hf Hf O O O O Hf Hf O Hf O O O O O O Hf Hf O O Hf Hf O O Hf O O Hf Hf O O O O Hf Hf O O Hf O O Hf O O O O O Hf O O Hf O Hf O Hf O O O O Hf O O O Hf O O O O Hf Li O Li Ga O O Li O O Li Ga Li O Li", "tags": "01110100000101101000111101010101000000001111011110100011100101011101100111221122212122111222121122112212222111121121112212121211122222121122112111111111111111", "positions_angstrom": [[0.079, 10.281, 7.794], [9.909, 9.102, 14.113], [5.974, 6.468, 13.404], [0.929, 3.857, 9.936], [1.404, 2.57, 7.59], [6.942, 3.32, 9.282], [5.028, 10.358, 7.158], [2.867, 2.865, 5.48], [10.083, 4.404, 7.814], [9.795, 4.608, 6.202], [2.537, 8.238, 8.562], [8.344, 2.908, 10.079], [1.362, 2.436, 5.968], [8.758, 7.42, 10.871], [4.801, 0.617, 11.162], [9.0, 10.304, 5.635], [7.473, 6.82, 13.999], [5.268, 10.115, 8.737], [1.043, 3.939, 8.39], [8.203, 4.44, 5.851], [8.523, 9.153, 9.026], [5.958, 6.083, 11.801], [0.946, 5.282, 14.354], [10.415, 6.294, 12.432], [4.459, 1.349, 6.855], [0.796, 6.668, 10.293], [0.972, 0.906, 5.578], [6.492, 7.364, 9.53], [0.024, 10.211, 6.156], [2.054, 4.513, 12.184], [4.045, 9.175, 6.625], [4.596, 2.208, 11.192], [6.815, 3.069, 7.634], [0.403, 8.743, 5.635], [2.076, 5.134, 7.995], [9.358, 0.05, 8.846], [3.682, 5.298, 8.217], [0.218, 3.483, 5.442], [10.279, 6.094, 5.752], [7.656, 1.917, 5.515], [5.863, 5.992, 10.179], [0.445, 8.944, 10.232], [2.448, 7.052, 12.856], [2.985, 2.484, 10.911], [0.621, 7.326, 6.375], [4.353, 5.516, 9.713], [5.006, 2.789, 12.627], [5.213, 9.796, 10.351], [6.778, 9.477, 10.93], [2.228, 7.192, 6.165], [9.32, 2.033, 11.108], [4.264, 2.882, 6.326], [7.805, 0.562, 6.38], [8.265, 0.832, 7.925], [10.348, 7.738, 11.343], [5.608, 2.736, 10.005], [6.944, 4.929, 9.555], [6.435, 10.212, 6.376], [4.238, 3.925, 7.583], [1.463, 5.824, 12.909], [4.31, 6.599, 7.463], [5.364, 5.286, 14.321], [3.308, 7.849, 7.173], [1.617, 3.272, 11.279], [1.108, 7.882, 9.214], [9.78, 0.816, 10.161], [7.058, 3.302, 6.063], [7.653, 8.351, 10.096], [4.247, 8.594, 10.803], [5.545, 3.432, 5.446], [0.199, 7.421, 7.96], [8.528, 1.57, 12.42], [1.232, 10.16, 17.628], [3.948, 7.194, 18.838], [3.975, 3.781, 21.033], [0.093, 3.783, 22.507], [3.015, 9.094, 17.997], [9.286, 5.731, 14.171], [5.39, 5.536, 20.55], [2.861, 5.53, 20.745], [2.535, 0.279, 22.555], [3.468, 9.875, 13.512], [6.639, 2.03, 22.133], [9.064, 5.514, 17.954], [8.112, 5.531, 20.745], [6.64, 9.029, 22.133], [1.499, 7.679, 18.313], [3.751, 0.316, 18.922], [6.301, 9.398, 15.841], [7.784, 7.279, 22.557], [5.344, 3.784, 22.505], [5.388, 2.033, 20.547], [1.029, 4.166, 16.13], [1.39, 9.028, 22.134], [0.239, 2.562, 11.796], [8.66, 3.734, 18.803], [1.39, 5.529, 22.135], [3.976, 7.281, 21.034], [8.157, 4.199, 13.636], [0.625, 4.927, 17.983], [1.389, 2.03, 22.133], [0.094, 0.283, 22.506], [3.709, 0.307, 16.487], [9.227, 3.78, 21.033], [9.226, 7.282, 21.033], [0.093, 7.285, 22.509], [0.139, 2.034, 20.549], [9.55, 4.99, 16.037], [9.188, 0.232, 19.007], [7.779, 8.112, 15.823], [2.507, 5.722, 18.427], [2.862, 9.03, 20.745], [9.032, 9.088, 16.938], [8.087, 1.827, 18.416], [7.785, 0.279, 22.556], [0.012, 2.586, 14.868], [4.409, 9.524, 15.191], [3.526, 3.756, 18.792], [2.534, 7.277, 22.557], [2.861, 2.032, 20.744], [9.749, 7.635, 14.877], [8.111, 9.031, 20.745], [5.759, 3.285, 14.378], [2.536, 3.78, 22.558], [3.563, 8.153, 16.283], [9.225, 0.281, 21.032], [6.238, 1.713, 17.846], [4.283, 1.965, 17.649], [4.6, 2.843, 15.846], [3.975, 0.281, 21.032], [5.343, 0.285, 22.506], [0.141, 5.535, 20.55], [8.112, 2.032, 20.743], [5.343, 7.284, 22.508], [10.29, 8.956, 18.441], [0.14, 9.034, 20.549], [7.492, 6.525, 17.102], [1.626, 2.411, 16.994], [6.64, 5.529, 22.134], [5.39, 9.034, 20.55], [5.061, 7.786, 13.657], [7.204, 1.982, 14.749], [7.786, 3.779, 22.557], [0.396, 0.983, 16.207], [9.508, 5.711, 9.59], [9.054, 1.459, 16.748], [7.607, 10.436, 12.702], [8.832, 2.507, 14.046], [2.704, 5.267, 16.516], [9.357, 7.21, 18.942], [7.579, 0.427, 15.67], [10.302, 8.811, 12.572], [0.458, 10.116, 14.775], [5.802, 6.49, 18.772], [3.638, 8.402, 12.508], [1.613, 2.379, 19.109], [8.385, 9.654, 14.247], [3.805, 6.35, 15.438]]}, "structure_after_r2SCAN": {"cell_angstrom": [10.5, 10.5, 28.0], "elements": "O Si Si O O Si Si O O Si O O Si O O O O O Si O O O O O O O O O Si O O Si O O O Si Si O O O Si O O O Si O O Si O O Si Si Si O Si O O O O Si O O Si Si Si O Si Si O O O O O O Hf O Hf Hf O O O O Hf Hf O Hf O O O O O O Hf Hf O O Hf Hf O O Hf O O Hf Hf O O O O Hf Hf O O Hf O O Hf O O O O O Hf O O Hf O Hf O Hf O O O O Hf O O O Hf O O O O Hf Li O Li Ga O O Li O O Li Ga Li O Li", "tags": "01110100000101101000111101010101000000001111011110100011100101011101100111221122212122111222121122112212222111121121112212121211122222121122112111111111111111", "positions_angstrom": [[0.079, 10.281, 7.794], [9.803, 9.184, 14.074], [5.832, 6.426, 13.397], [0.842, 3.936, 9.948], [1.404, 2.57, 7.59], [6.887, 3.314, 9.284], [5.028, 10.358, 7.158], [2.867, 2.865, 5.48], [10.083, 4.404, 7.814], [9.795, 4.608, 6.202], [2.537, 8.238, 8.562], [8.288, 2.915, 10.079], [1.362, 2.436, 5.968], [8.736, 7.552, 10.978], [4.655, 0.584, 11.117], [9.0, 10.304, 5.635], [7.332, 6.788, 13.94], [5.268, 10.115, 8.737], [1.043, 3.939, 8.39], [8.203, 4.44, 5.851], [8.484, 9.164, 9.013], [5.84, 6.062, 11.801], [0.794, 5.259, 14.369], [10.399, 6.373, 12.408], [4.459, 1.349, 6.855], [0.859, 6.769, 10.357], [0.972, 0.906, 5.578], [6.479, 7.357, 9.564], [0.024, 10.211, 6.156], [1.952, 4.479, 12.209], [4.045, 9.175, 6.625], [4.471, 2.176, 11.117], [6.815, 3.069, 7.634], [0.403, 8.743, 5.635], [2.076, 5.134, 7.995], [9.358, 0.05, 8.846], [3.682, 5.298, 8.217], [0.218, 3.483, 5.442], [10.279, 6.094, 5.752], [7.656, 1.917, 5.515], [5.808, 5.994, 10.187], [0.396, 9.012, 10.17], [2.452, 6.955, 13.04], [2.876, 2.497, 10.771], [0.621, 7.326, 6.375], [4.293, 5.532, 9.72], [4.74, 2.743, 12.582], [5.146, 9.769, 10.343], [6.716, 9.496, 10.912], [2.228, 7.192, 6.165], [9.227, 2.025, 11.122], [4.264, 2.882, 6.326], [7.805, 0.562, 6.38], [8.265, 0.832, 7.925], [10.348, 7.851, 11.355], [5.553, 2.685, 9.987], [6.837, 4.905, 9.565], [6.435, 10.212, 6.376], [4.238, 3.925, 7.583], [1.372, 5.797, 12.953], [4.31, 6.599, 7.463], [5.247, 5.194, 14.262], [3.308, 7.849, 7.173], [1.534, 3.255, 11.266], [1.091, 7.918, 9.201], [9.712, 0.822, 10.171], [7.058, 3.302, 6.063], [7.63, 8.369, 10.103], [4.204, 8.554, 10.826], [5.545, 3.432, 5.446], [0.199, 7.421, 7.96], [8.403, 1.543, 12.404], [0.728, 10.254, 17.775], [3.368, 7.275, 18.88], [3.297, 3.837, 21.056], [-0.585, 3.84, 22.531], [2.501, 9.142, 17.996], [9.153, 5.804, 14.128], [4.712, 5.592, 20.574], [2.183, 5.587, 20.768], [1.857, 0.336, 22.579], [3.295, 9.839, 13.504], [5.96, 2.086, 22.157], [8.67, 5.562, 17.883], [7.434, 5.588, 20.769], [5.961, 9.086, 22.157], [0.947, 7.735, 18.263], [3.16, 0.383, 18.95], [6.039, 9.565, 15.699], [7.106, 7.336, 22.581], [4.666, 3.84, 22.529], [4.71, 2.09, 20.571], [0.67, 4.125, 16.15], [0.712, 9.085, 22.158], [0.172, 2.53, 11.765], [8.098, 3.842, 18.773], [0.711, 5.586, 22.159], [3.298, 7.338, 21.058], [8.578, 4.282, 13.088], [0.172, 4.946, 17.981], [0.711, 2.086, 22.157], [-0.584, 0.34, 22.53], [3.284, 0.284, 16.543], [8.548, 3.837, 21.057], [8.548, 7.339, 21.057], [-0.585, 7.342, 22.533], [-0.539, 2.091, 20.573], [9.228, 4.955, 15.947], [8.546, 0.259, 19.014], [7.542, 8.259, 15.653], [2.012, 5.744, 18.451], [2.184, 9.086, 20.769], [8.75, 9.259, 16.806], [7.546, 1.907, 18.41], [7.107, 0.336, 22.58], [-0.296, 2.571, 14.922], [4.087, 9.558, 15.264], [3.001, 3.83, 18.837], [1.856, 7.334, 22.581], [2.183, 2.089, 20.768], [9.6, 7.723, 14.81], [7.433, 9.088, 20.769], [5.22, 3.238, 14.426], [1.857, 3.836, 22.582], [3.18, 8.178, 16.305], [8.547, 0.338, 21.056], [5.694, 1.82, 17.851], [3.715, 2.007, 17.717], [4.0, 2.797, 15.842], [3.296, 0.338, 21.056], [4.665, 0.341, 22.53], [-0.538, 5.592, 20.574], [7.433, 2.088, 20.767], [4.665, 7.34, 22.532], [9.763, 8.991, 18.48], [-0.538, 9.09, 20.573], [7.299, 6.631, 16.82], [1.187, 2.383, 17.103], [5.962, 5.586, 22.158], [4.712, 9.09, 20.574], [4.954, 7.75, 13.69], [6.948, 2.365, 14.673], [7.107, 3.836, 22.581], [-0.088, 0.982, 16.296], [9.876, 5.353, 10.383], [8.558, 1.57, 16.76], [7.47, 10.421, 12.577], [8.625, 2.665, 13.925], [2.3, 5.282, 16.569], [8.757, 7.269, 18.931], [7.226, 0.654, 15.582], [10.395, 8.916, 12.584], [0.275, 10.197, 14.844], [5.158, 6.544, 18.953], [3.577, 8.356, 12.536], [0.956, 2.238, 19.166], [8.251, 9.708, 14.094], [3.032, 6.537, 15.374]]}, "run_times": ["melt and quench of 2 cells with the learned potential PET-MAD, 64 runs (158 atoms): 2,067 to 6,569 s each on 4 vCPUs (AMD EPYC, Intel Xeon).", "r²SCAN relaxation, 126 runs (158 atoms): 96 to 869 s each on 16 vCPUs (AMD EPYC, Intel Xeon).", "HSE06 single point, 4 runs (158 atoms): 362 to 880 s each on 16 vCPUs (AMD EPYC, Intel Xeon)."]}